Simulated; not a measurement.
{"series": "Ti(CH3CH(CH3)O)4* → Ti(CH3CH(CH3)O)3* + CH3CH(CH3)O*, on the clean faces of conductors", "what_changes": "the face", "about": "These values are gathered from the members' own records, and the series may have further members that aren't given here. A pair of members is compared in the methods that have both. The methods disagree on it if two put it in opposite orders, each by more than any stated margin, and it's otherwise too close to tell if one is within that margin. Signs are counted likewise. A percentage is null where the mean size is within the margin. Agreement between methods doesn't show that they're right.", "quantities": [{"quantity": "the reaction's energy, in eV", "methods_and_checks": ["Plane-wave PAW DFT. rev-vdW-DF2 made the structures and vibrations, from starts that learned potentials proposed, and r²SCAN+rVV10, optB88-vdW and RPBE are single points on those structures. optB88-vdW is close kin to rev-vdW-DF2, so their agreement shows little, and RPBE has no dispersion, so it binds large fragments too weakly. A star marks what is adsorbed. Each fragment is alone in its cell on a clean face, where a film that grows is crowded and rough. Energies are electronic, with no zero-point energy unless they say so. Against 9 binding energies of H, O and small molecules on Ru, Rh and Ir, derived from measurements, the mean absolute error was 0.33 eV (29% of the mean size) in rev-vdW-DF2, 0.49 (43%) in r²SCAN+rVV10, 0.33 (29%) in optB88-vdW and 0.29 (25%) in RPBE. In rev-vdW-DF2, all of them were too strong. RPBE's error is mostly that of NH₃ and two alkanes, which it binds too weakly or not at all. In rev-vdW-DF2, 7 differences between them of over 0.2 eV (0.61 on average) were 25% off, and 100% had the right sign. So rev-vdW-DF2 missed our pass mark (0.2 eV and 25%, with differences under 50% off and 85% right in sign). Trends between faces are barely tested. No measured case had a halogen, a precursor or a large ligand, or was on Mo or a compound. In all 26 whole reactions that were checked against tabulated enthalpies (of metal halides, carbonyls and RuO₄), all four methods put the way from the gaseous precursor to the film too far uphill, by a mean 1.6 to 1.9 eV a molecule (47% to 57% of the mean size). Their spread doesn't show this error, and how it's shared among the steps is unknown."], "members": [{"member": "Al₃Ti(110)", "rev-vdW-DF2": 0.15, "r²SCAN+rVV10": 0.19, "optB88-vdW": 0.25, "RPBE": -0.54}, {"member": "C49-TiSi₂(021)", "note": "Ti(CH3CH(CH3)O)4* is taken as it lands from the gas, with no full bond from its Ti to the slab. A form with one may be much lower, and may be the one in which it lands on another face.", "rev-vdW-DF2": -0.75, "r²SCAN+rVV10": -0.82, "optB88-vdW": -0.66, "RPBE": -0.7}, {"member": "C54-TiSi₂(111)", "rev-vdW-DF2": -0.07, "r²SCAN+rVV10": -0.01, "optB88-vdW": 0.05, "RPBE": -0.18}, {"member": "C54-TiSi₂(131)", "rev-vdW-DF2": -1.42, "r²SCAN+rVV10": -1.41, "optB88-vdW": -1.36, "RPBE": -1.82}, {"member": "TiN(100)", "rev-vdW-DF2": 1.26, "r²SCAN+rVV10": 1.48, "optB88-vdW": 1.37, "RPBE": 0.16}, {"member": "Ti₅Si₃(0001)", "note": "Ti(CH3CH(CH3)O)4* has no spin in r²SCAN+rVV10, which would make the slab a stronger magnet. Its energy includes rev-vdW-DF2's change with spin less the clean slab's, of 0.00 eV. Ti(CH3CH(CH3)O)3* has no spin in r²SCAN+rVV10, which would make the slab a stronger magnet. Its energy includes rev-vdW-DF2's change with spin less the clean slab's, of 0.00 eV. Ti(CH3CH(CH3)O)3* had the program's warning on its electronic state: unconfirmed state. CH3CH(CH3)O* has no spin in r²SCAN+rVV10, which would make the slab a stronger magnet. Its energy includes rev-vdW-DF2's change with spin less the clean slab's, of -0.03 eV. CH3CH(CH3)O* had the program's warning on its electronic state: unconfirmed state.", "rev-vdW-DF2": -1.67, "r²SCAN+rVV10": -1.68, "optB88-vdW": -1.54, "RPBE": -1.23}, {"member": "γ-TiAl(110)", "rev-vdW-DF2": 0.2, "r²SCAN+rVV10": 0.29, "optB88-vdW": 0.29, "RPBE": -0.41}], "agreement": {"margin": 0.05, "all methods but RPBE": {"on_each_member's_sign": {"agree": 6, "disagree": 0, "too_close_to_tell": 1}, "on_each_pair's_order": {"agree": 20, "disagree": 0, "too_close_to_tell": 1}}, "all methods": {"on_each_member's_sign": {"agree": 4, "disagree": 2, "too_close_to_tell": 1}, "on_each_pair's_order": {"agree": 17, "disagree": 3, "too_close_to_tell": 1}}, "r²SCAN+rVV10 against rev-vdW-DF2": {"on_each_member's_sign": {"agree": 6, "disagree": 0, "too_close_to_tell": 1}, "on_each_pair's_order": {"agree": 20, "disagree": 0, "too_close_to_tell": 1}, "mean_difference": 0.0486, "mean_absolute_difference_as_percent_of_the_mean_size": 9.1, "mean_absolute_difference_in_changes_between_members_as_percent_of_their_mean_size": 8.7}, "optB88-vdW against rev-vdW-DF2": {"on_each_member's_sign": {"agree": 6, "disagree": 0, "too_close_to_tell": 1}, "on_each_pair's_order": {"agree": 20, "disagree": 0, "too_close_to_tell": 1}, "mean_difference": 0.1, "mean_absolute_difference_as_percent_of_the_mean_size": 12.7, "mean_absolute_difference_in_changes_between_members_as_percent_of_their_mean_size": 2.2}, "RPBE against rev-vdW-DF2": {"on_each_member's_sign": {"agree": 5, "disagree": 2}, "on_each_pair's_order": {"agree": 17, "disagree": 3, "too_close_to_tell": 1}, "mean_difference": -0.346, "mean_absolute_difference_as_percent_of_the_mean_size": 61.6, "mean_absolute_difference_in_changes_between_members_as_percent_of_their_mean_size": 51.0}}}, {"quantity": "the barrier, as the rise from the reactants to the highest of them, the top and the products, in eV", "methods_and_checks": ["Plane-wave PAW DFT. rev-vdW-DF2 made the structures and vibrations, from starts that learned potentials proposed, and r²SCAN+rVV10, optB88-vdW and RPBE are single points on those structures. optB88-vdW is close kin to rev-vdW-DF2, so their agreement shows little, and RPBE has no dispersion, so it binds large fragments too weakly. A star marks what is adsorbed. Each fragment is alone in its cell on a clean face, where a film that grows is crowded and rough. Energies are electronic, with no zero-point energy unless they say so. Against 15 barriers of small molecules on Ru, Rh, Ir and NiAl, derived from measurements (three are those of functionals that match molecular beams, one of them RPBE), the mean absolute error was 0.41 eV (46% of the mean size) in rev-vdW-DF2, 0.50 (55%) in r²SCAN+rVV10, 0.35 (39%) in optB88-vdW and 0.16 (18%) in RPBE. On average rev-vdW-DF2 put the 7 from the gas 0.56 eV (77%) too low, the 5 splittings on the surface 0.29 eV (31%) too low and the 3 recombinations 0.28 eV (22%) too high. In rev-vdW-DF2, 29 differences between them of over 0.2 eV (0.87 on average) were 58% off, and 86% had the right sign. So rev-vdW-DF2 missed our pass mark (0.2 eV and 25%, with differences under 50% off and 85% right in sign). RPBE met it. Trends between faces are barely tested. No measured case had a halogen, a precursor or a large ligand, or was on Mo or a silicide. In all 26 whole reactions that were checked against tabulated enthalpies (of metal halides, carbonyls and RuO₄), all four methods put the way from the gaseous precursor to the film too far uphill, by a mean 1.6 to 1.9 eV a molecule (47% to 57% of the mean size). Their spread doesn't show this error, and how it's shared among the steps is unknown."], "members": [{"member": "Al₃Ti(110)", "rev-vdW-DF2": 0.76, "r²SCAN+rVV10": 0.86, "optB88-vdW": 0.78, "RPBE": 0.6}, {"member": "C49-TiSi₂(021)", "note": "Ti(CH3CH(CH3)O)4* is taken as it lands from the gas, with no full bond from its Ti to the slab. A form with one may be much lower, and may be the one in which it lands on another face.", "rev-vdW-DF2": 0.31, "r²SCAN+rVV10": 0.37, "optB88-vdW": 0.31, "RPBE": 0.23}, {"member": "C54-TiSi₂(111)", "rev-vdW-DF2": 1.4, "r²SCAN+rVV10": 1.46, "optB88-vdW": 1.44, "RPBE": 1.27}, {"member": "C54-TiSi₂(131)", "rev-vdW-DF2": 0.15, "r²SCAN+rVV10": 0.21, "optB88-vdW": 0.17, "RPBE": 0.02}, {"member": "TiN(100)", "rev-vdW-DF2": 1.59, "r²SCAN+rVV10": 1.73, "optB88-vdW": 1.6, "RPBE": 1.29}, {"member": "Ti₅Si₃(0001)", "note": "Ti(CH3CH(CH3)O)4* has no spin in r²SCAN+rVV10, which would make the slab a stronger magnet. Its energy includes rev-vdW-DF2's change with spin less the clean slab's, of 0.00 eV. Ti(CH3CH(CH3)O)3* has no spin in r²SCAN+rVV10, which would make the slab a stronger magnet. Its energy includes rev-vdW-DF2's change with spin less the clean slab's, of 0.00 eV. Ti(CH3CH(CH3)O)3* had the program's warning on its electronic state: unconfirmed state. CH3CH(CH3)O* has no spin in r²SCAN+rVV10, which would make the slab a stronger magnet. Its energy includes rev-vdW-DF2's change with spin less the clean slab's, of -0.03 eV. CH3CH(CH3)O* had the program's warning on its electronic state: unconfirmed state. The top has no spin in r²SCAN+rVV10, which would make the slab a stronger magnet. Its energy includes rev-vdW-DF2's change with spin less the clean slab's, of -0.02 eV. The top had the program's warning on its electronic state: unconfirmed state.", "rev-vdW-DF2": 0.38, "r²SCAN+rVV10": 0.45, "optB88-vdW": 0.37, "RPBE": 0.66}, {"member": "γ-TiAl(110)", "rev-vdW-DF2": 0.83, "r²SCAN+rVV10": 0.96, "optB88-vdW": 0.85, "RPBE": 0.67}], "agreement": {"margin": 0.05, "all methods but RPBE": {"on_each_member's_sign": {"agree": 7, "disagree": 0}, "on_each_pair's_order": {"agree": 21, "disagree": 0}}, "all methods": {"on_each_member's_sign": {"agree": 6, "disagree": 0, "too_close_to_tell": 1}, "on_each_pair's_order": {"agree": 18, "disagree": 1, "too_close_to_tell": 2}}, "r²SCAN+rVV10 against rev-vdW-DF2": {"on_each_member's_sign": {"agree": 7, "disagree": 0}, "on_each_pair's_order": {"agree": 21, "disagree": 0}, "mean_difference": 0.0886, "mean_absolute_difference_as_percent_of_the_mean_size": 11.4, "mean_absolute_difference_in_changes_between_members_as_percent_of_their_mean_size": 6.0}, "optB88-vdW against rev-vdW-DF2": {"on_each_member's_sign": {"agree": 7, "disagree": 0}, "on_each_pair's_order": {"agree": 21, "disagree": 0}, "mean_difference": 0.0143, "mean_absolute_difference_as_percent_of_the_mean_size": 2.2, "mean_absolute_difference_in_changes_between_members_as_percent_of_their_mean_size": 2.9}, "RPBE against rev-vdW-DF2": {"on_each_member's_sign": {"agree": 6, "disagree": 0, "too_close_to_tell": 1}, "on_each_pair's_order": {"agree": 18, "disagree": 1, "too_close_to_tell": 2}, "mean_difference": -0.0971, "mean_absolute_difference_as_percent_of_the_mean_size": 22.9, "mean_absolute_difference_in_changes_between_members_as_percent_of_their_mean_size": 27.8}}}]}